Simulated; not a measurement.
{"material": "amorphous Mo₇₁Zr₂₉", "family": "amorphous metals", "design": {"base": "Mo", "second": "Zr", "second_percent": 29, "third": null, "third_percent": 0, "fourth": null, "fourth_percent": 0}, "nominal_atomic_percent": {"Mo": 71.0, "Zr": 29.0}, "method": "One cell of this glass, which learned potentials quenched from the melt and DFT then relaxed. One cell's values scatter about the glass's. So fast a quench leaves more disorder than a real glass has, and the composition may really crystallise or unmix. VASP then calculated the cells in r²SCAN at one k-point, without spin. A cell counts as relaxed if no force is over 0.15 eV/Å. For the moduli, our DFT code relaxed the atoms of this cell further, to a tolerance of 0.01 eV/Å, in r²SCAN at one k-point, at VASP's volume and with spin treated as in VASP. No atom moved by more than 0.05 Å. Our DFT code then relaxed the atoms again under each of six strains, at ±1%. A cell gives no moduli if an atom then moves by over 0.15 Å. One k-point is coarse for a metal, so a finer mesh could move the moduli either way. The moduli are Voigt's averages, an upper bound. Neighbours are counted within the mean of their solid-angle shells, and their means are over the atoms. The mean bond length averages each kind of bond's median. The formation energy is from the elements' crystals and molecules, whose runs had their own cutoff and k-meshes, with no correction.", "check_against_measurements": {"summary": "Against measurements on amorphous metals, this method's mean error, and its root-mean-square error in a change, were: density 3% high and 9% (31 cases); Young's modulus 9% low and 17% (58 cases, and 2 with no value). Over amorphous materials of all sorts, they were 1% high and 2% for 50 bond lengths, and 1% high and 13% for 53 coordination numbers. No formation energy or thermal conductivity was compared. Magnetisations were compared almost only for alloys rich in Fe, Co and Ni. The spins start parallel, so a dilute alloy can keep a moment here and really be no ferromagnet, as Co₄₅Y₅₅ did, with 0.12 T. Moduli for which DFT relaxed the atoms under strain, as here, weren't compared with measurements. In those that were, a learned potential proposed how the atoms shift, which relaxes them less fully, and so gives stiffer values. So this record's method is probably further below measured moduli, on average, than that comparison shows.", "properties": {"density": {"bar": "missed, with an error in a change of 9%, against a bar of 5.5% and 80% for predicting no change", "least_change_taken_as_resolved": "10%"}, "Young's modulus": {"bar": "unchecked", "least_change_taken_as_resolved": "22%"}}}, "atoms_in_the_cell": {"Mo": 71, "Zr": 29}, "density_g_per_cm3": 8.726, "youngs_modulus_gpa": 92.548, "mean_coordination": 12.88, "mean_bond_length_angstrom": 2.992, "formation_energy_ev_per_atom": 0.216, "bulk_modulus_gpa": 172.46, "shear_modulus_gpa": 32.805, "failures": [], "structure_from_the_learned_potential": {"cubic_cell_side_angstrom": 12.168, "positions_angstrom": {"Mo": [[6.516, 9.157, 1.386], [11.375, 2.781, 1.668], [6.877, 6.507, 1.605], [0.053, 1.284, 11.641], [11.412, 11.57, 7.761], [0.661, 0.651, 2.115], [11.885, 9.304, 5.699], [2.234, 9.26, 11.778], [1.88, 5.83, 11.719], [7.21, 8.394, 3.674], [5.396, 8.243, 5.511], [6.252, 5.348, 9.54], [10.719, 10.774, 2.914], [4.812, 2.054, 0.326], [7.382, 0.12, 11.195], [1.011, 2.532, 4.318], [7.499, 7.753, 11.362], [7.927, 7.447, 6.026], [8.112, 1.366, 5.582], [3.346, 1.995, 2.417], [6.0, 11.36, 8.879], [4.276, 11.773, 11.046], [7.308, 1.546, 1.088], [1.805, 8.003, 9.695], [11.602, 6.275, 9.832], [1.487, 10.035, 7.394], [5.927, 3.421, 5.587], [3.39, 1.555, 5.538], [2.154, 7.268, 1.678], [10.695, 1.108, 3.81], [9.449, 2.093, 11.334], [3.722, 9.726, 9.274], [8.302, 10.022, 9.587], [4.049, 4.192, 10.882], [9.993, 8.575, 11.065], [1.367, 4.123, 2.092], [3.145, 11.761, 3.402], [9.898, 0.609, 1.108], [3.648, 3.729, 4.376], [11.697, 10.663, 0.168], [11.568, 5.85, 1.806], [9.51, 8.953, 4.583], [5.242, 10.191, 3.656], [9.503, 6.135, 12.014], [5.85, 1.068, 7.01], [2.047, 2.872, 0.169], [11.712, 7.63, 3.588], [2.888, 1.668, 10.312], [9.354, 9.447, 7.264], [8.509, 10.572, 0.327], [11.128, 4.221, 4.01], [4.575, 7.509, 2.857], [3.707, 0.378, 8.392], [9.956, 11.555, 5.651], [5.917, 9.859, 11.235], [7.228, 3.323, 7.796], [11.292, 1.894, 9.386], [6.036, 5.803, 7.157], [8.784, 2.587, 3.479], [3.799, 9.684, 1.514], [5.512, 11.783, 1.33], [3.829, 5.896, 5.756], [11.357, 4.384, 7.97], [10.28, 11.576, 10.487], [6.116, 5.815, 4.374], [2.448, 12.097, 0.59], [9.156, 3.928, 1.184], [11.608, 4.384, 11.617], [1.268, 4.07, 6.33], [12.136, 7.712, 0.019], [3.668, 8.145, 7.251]], "Zr": [[0.965, 9.868, 2.301], [9.159, 4.073, 9.705], [4.0, 3.416, 7.773], [3.654, 6.16, 9.011], [6.22, 8.421, 8.521], [4.64, 7.236, 11.766], [1.236, 11.403, 9.958], [9.6, 8.436, 1.708], [2.568, 8.853, 4.579], [6.435, 3.672, 2.699], [0.784, 11.794, 5.066], [7.17, 10.597, 6.089], [1.54, 5.859, 4.155], [6.785, 4.493, 11.914], [4.08, 10.953, 6.262], [1.386, 3.972, 9.561], [10.788, 2.192, 6.395], [8.127, 11.377, 3.147], [11.477, 8.949, 8.851], [8.973, 5.927, 3.401], [8.819, 6.823, 8.72], [10.744, 6.607, 6.161], [8.68, 4.507, 6.083], [3.997, 4.91, 1.637], [1.345, 1.485, 7.55], [8.638, 0.652, 8.385], [1.234, 6.898, 7.182], [5.747, 0.892, 4.018], [6.033, 2.104, 9.912]]}}, "structure_relaxed_by_dft": {"cubic_cell_side_angstrom": 12.164, "positions_angstrom": {"Mo": [[6.528, 9.097, 1.366], [11.38, 2.796, 1.677], [6.902, 6.453, 1.498], [0.066, 1.27, 11.711], [11.456, 11.612, 7.818], [0.568, 0.576, 2.124], [11.954, 9.272, 5.779], [2.189, 9.273, 11.847], [1.926, 5.863, 11.744], [7.234, 8.323, 3.647], [5.402, 8.244, 5.498], [6.326, 5.354, 9.552], [10.692, 10.735, 2.941], [4.741, 2.027, 0.327], [7.423, 0.146, 11.171], [0.941, 2.578, 4.345], [7.555, 7.738, 11.319], [7.892, 7.393, 6.027], [8.093, 1.327, 5.608], [3.18, 2.048, 2.398], [6.025, 11.367, 8.873], [4.216, 11.821, 11.038], [7.248, 1.522, 1.094], [1.789, 8.007, 9.744], [11.57, 6.24, 9.842], [1.556, 10.072, 7.433], [5.891, 3.443, 5.593], [3.371, 1.52, 5.497], [2.196, 7.272, 1.713], [10.676, 1.091, 3.8], [9.513, 2.098, 11.332], [3.723, 9.747, 9.344], [8.345, 10.01, 9.592], [4.056, 4.199, 10.833], [10.053, 8.679, 11.079], [1.358, 4.187, 2.121], [3.115, 11.791, 3.441], [9.853, 0.631, 1.113], [3.607, 3.737, 4.389], [11.704, 10.659, 0.206], [11.567, 5.862, 1.825], [9.533, 8.901, 4.549], [5.251, 10.17, 3.615], [9.48, 6.087, 11.858], [5.876, 1.046, 6.96], [2.015, 2.956, 0.152], [11.698, 7.651, 3.707], [2.818, 1.704, 10.256], [9.371, 9.43, 7.224], [8.516, 10.589, 0.345], [11.113, 4.22, 4.024], [4.586, 7.485, 2.848], [3.675, 0.35, 8.394], [9.975, 11.51, 5.673], [5.922, 9.892, 11.21], [7.228, 3.297, 7.71], [11.422, 1.928, 9.385], [6.027, 5.808, 7.16], [8.776, 2.584, 3.492], [3.788, 9.719, 1.532], [5.509, 11.731, 1.313], [3.818, 5.952, 5.719], [11.389, 4.359, 7.974], [10.308, 11.601, 10.541], [6.087, 5.761, 4.314], [2.422, 12.104, 0.624], [9.102, 3.87, 1.18], [11.59, 4.429, 11.707], [1.308, 4.134, 6.352], [12.116, 7.652, 12.102], [3.721, 8.226, 7.293]], "Zr": [[0.937, 9.842, 2.353], [9.158, 3.971, 9.613], [3.959, 3.402, 7.745], [3.693, 6.189, 9.004], [6.232, 8.415, 8.551], [4.615, 7.283, 11.761], [1.17, 11.414, 9.965], [9.584, 8.383, 1.643], [2.549, 8.864, 4.627], [6.432, 3.621, 2.663], [0.751, 11.822, 5.093], [7.206, 10.566, 6.092], [1.547, 5.89, 4.176], [6.776, 4.357, 11.897], [4.107, 10.98, 6.217], [1.441, 4.075, 9.518], [10.736, 2.173, 6.444], [8.112, 11.331, 3.164], [11.451, 8.912, 8.777], [8.97, 5.886, 3.374], [8.846, 6.83, 8.697], [10.769, 6.536, 6.146], [8.659, 4.53, 6.037], [4.051, 4.907, 1.61], [1.35, 1.565, 7.503], [8.676, 0.607, 8.397], [1.251, 6.913, 7.198], [5.708, 0.903, 3.983], [5.993, 2.092, 9.868]]}}, "run_times": ["tight r²SCAN relaxation in our DFT code, 6 runs (100 atoms): 34 to 73 s each on 16 vCPUs (AMD EPYC, Intel Xeon).", "r²SCAN relaxations in our DFT code at a strain of each sign, 32 runs (100 atoms): 58 to 214 s each on 16 vCPUs (AMD EPYC, Intel Xeon)."]}